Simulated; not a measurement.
{"formula": "Ag4CdGe2S7", "space_group": "Cc", "property": "relaxed structure and formation energy", "method": {"name": "r²SCAN", "program": "dft", "known_error": "On compounds other than oxides and halides in our tests, it missed measured formation enthalpies by 0.06 eV per atom and volumes by 1.6% on average. Its competing phases and elements may have used one too. Put on one zero, their energies agreed within 0.13 meV per atom in nine of ten, but about one magnetic run in fifty ended in another state."}, "notes": ["The hull is built from a list of measured and predicted phases of these elements, in the same method. Most of those were relaxed by a learned potential and then loosely by DFT, which in a few left the potential's cell as it was.", "In our tests the cohesive energies of 22 transition metals missed by 0.4 eV per atom on average, and a compound carries its elements' errors in proportion.", "A label such as Ag1 counts that element's sites, in the structure's order.", "The formation energy is relative to fcc Ag, hcp Cd, diamond Ge and orthorhombic S₈.", "Our list of phases has no other structure of this formula, so none was compared.", "r²SCAN puts Cu's and Ag's filled d levels too high, so such a compound's gap is typically 0.6 to 1.1 eV too narrow, and can close."], "values": {"formation_energy_eV_per_atom": -0.381, "energy_above_hull_meV_per_atom": 4, "cohesive_energy_eV_per_atom": 3.31, "band_gap_eV": 1.15, "gap_is_direct": false, "least_direct_gap_eV": 1.23, "density_g_per_cm3": 4.78, "volume_Å3_per_atom": 22.66, "magnetic_order": "none", "dimensions_of_bonding": 3, "is_polar": true, "nearest_neighbours_Å": {"Ge–S": 2.18, "Ag–S": 2.48, "Cd–S": 2.54}, "neighbours": {"Ag1 and Ag4": "4 S at 2.51 to 2.70 Å [AgS₄ tetrahedron, angles 101 to 119°]", "Ag2 and Ag3": "4 S at 2.48 to 2.63 Å [AgS₄ tetrahedron, angles 96 to 125°]", "Cd": "4 S (2 at 2.54 and 2 at 2.57 Å) [CdS₄ tetrahedron, angles 98 to 118°]", "Ge1 and Ge2": "4 S at 2.18 to 2.36 Å [GeS₄ tetrahedron, angles 105 to 113°]", "S1, S5, S6 and S7": "1 Ge at 2.22 to 2.23 Å, 1 Cd at 2.54 to 2.57 Å and 2 Ag at 2.54 to 2.70 Å", "S2 and S3": "1 Ge at 2.18 to 2.19 Å and 3 Ag at 2.48 to 2.55 Å", "S4": "2 Ge at 2.29 and 2.36 Å and 2 Ag at 2.57 and 2.60 Å"}, "shortest_distances_of_other_pairs_Å": {"Ag–Ag": 3.49, "Ag–Ge": 3.74, "Ag–Cd": 3.79, "Cd–Ge": 3.84, "Ge–Ge": 3.88}, "lowest_mixture_of_other_formulas": [{"formula": "Ag2CdGeS4", "space_group": "Pna2_1", "share_of_atoms": 0.571, "formation_energy_eV_per_atom": -0.448, "structure_is_from": "the Materials Project"}, {"formula": "Ag2GeS3", "space_group": "Cc", "share_of_atoms": 0.429, "formation_energy_eV_per_atom": -0.301, "structure_is_from": "our own calculations"}], "energy_above_that_mixture_meV_per_atom": 4}, "measured": ["Measured: volume 22.37 Å³/atom (diffraction)."], "structure": {"cell": {"a": 17.568, "b": 6.834, "c": 10.588, "beta": 93.36}, "sites": [["Ag", "4a", 0, 0.1178, 0], ["Ag", "4a", 0.0683, 0.2998, 0.3547], ["Ag", "4a", 0.2182, 0.3148, 0.0744], ["Ag", "4a", 0.2752, 0.1703, 0.4543], ["Cd", "4a", 0.4275, 0.1697, 0.1657], ["Ge", "4a", 0.138, 0.1799, 0.711], ["Ge", "4a", 0.349, 0.3279, 0.7849], ["S", "4a", 0.046, 0.3245, 0.8143], ["S", "4a", 0.1098, 0.1252, 0.1656], ["S", "4a", 0.1636, 0.3421, 0.5412], ["S", "4a", 0.2445, 0.1722, 0.8571], ["S", "4a", 0.3185, 0.3591, 0.2557], ["S", "4a", 0.3895, 0.1852, 0.6127], ["S", "4a", 0.4398, 0.2917, 0.9379]], "relaxed_in": "r²SCAN", "before_relaxation": {"source": "a calculated one from the Materials Project", "space_group": "Cc", "cell": {"a": 17.81, "b": 6.933, "c": 10.65, "beta": 93.22}, "sites": [["Ag", "4a", 0, 0.121, 0], ["Ag", "4a", 0.0652, 0.3192, 0.3475], ["Ag", "4a", 0.2128, 0.3231, 0.0589], ["Ag", "4a", 0.2809, 0.1799, 0.4454], ["Cd", "4a", 0.4259, 0.1802, 0.1556], ["Ge", "4a", 0.1385, 0.1727, 0.7013], ["Ge", "4a", 0.3486, 0.3253, 0.7764], ["S", "4a", 0.045, 0.3152, 0.8036], ["S", "4a", 0.11, 0.1336, 0.1614], ["S", "4a", 0.1649, 0.3306, 0.529], ["S", "4a", 0.2452, 0.1655, 0.8492], ["S", "4a", 0.3155, 0.3655, 0.2417], ["S", "4a", 0.3913, 0.1782, 0.6061], ["S", "4a", 0.4412, 0.3009, 0.9284]]}}, "notes_on_the_results": {"notes": ["DFT reaches this structure both by itself and after a learned potential has taken the relaxation's first steps. No distortion of lower symmetry was looked for, except any that an order of spins or orbitals brings, so the crystal may be unstable against one.", "Through its 4 S, each Ag shares corners with 5 to 6 Ag (Ag–S–Ag 87 to 117°), 1 to 3 Cd and 4 to 5 Ge. Through its 4 S, Cd shares corners with 8 Ag and 4 Ge. Through its 4 S, Ge1 shares corners with 10 Ag, 1 Cd and 1 Ge (Ge–S–Ge 113°). Through its 4 S, Ge2 shares corners with 8 Ag, 3 Cd and 1 Ge (Ge–S–Ge 113°).", "The relaxed crystal is itself among the listed phases, one from the Materials Project, and the Materials Project or the COD lists a sample in its space group.", "No moments survive from a start with parallel spins.", "The band gap is indirect, from a point near k = (0, 0.55, 0) to Γ. The least direct gap lies at Γ. Here k is in the reciprocal axes of the conventional cell."]}, "run_times": {"relaxation_and_ground_state": ["The learned potential PET-MAD, first guess at the structure, which DFT may not use (28 atoms): 15 s on 4 vCPUs (Intel Xeon).", "r²SCAN single point, 3 runs (28 atoms): from 16 s (24 k-points, spin-polarised) to 21 s (72 k-points) on 16 vCPUs (AMD EPYC), summing to 54 s.", "r²SCAN relaxation, 2 runs (28 atoms, 6 steps): 20 s (12 k-points) and 29 s (24 k-points) on 16 vCPUs (AMD EPYC).", "r²SCAN single point with band energies, 2 runs (28 atoms, 24 k-points): 21 s (bands at 15 k-points) and 42 s (bands at 52 k-points) on 16 vCPUs (AMD EPYC).", "Together these used 45 vCPU-minutes."]}}